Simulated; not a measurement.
{"series": "On surfaces of AlF₃, a metal atom takes 3 NH₂ in exchange for the surface's halide", "what_changes": "the face or the site", "about": "These values are gathered from the members' own records, and the series may have further members that aren't given here. A pair of members is compared in the methods that have both. The methods disagree on it if two put it in opposite orders, each by more than any stated margin, and it's otherwise too close to tell if one is within that margin. Signs are counted likewise. A percentage is null where the mean size is within the margin. Agreement between methods doesn't show that they're right.", "quantities": [{"quantity": "the energy to take up the last ligand from its acid, in eV", "methods_and_checks": ["A model of a step in thermal atomic layer etching. Materials and reagents are varied systematically, so this pair needn't be a known or workable etch. Each value is the energy of its equation's right side less the left, so a large positive one is a very unfavourable step. What isn't in square brackets is a gas. Each gas is the one written molecule, though some would condense or form dimers, as those of Al and Ga do strongly. Plane-wave PAW DFT, with no zero-point terms. Learned potentials proposed the structures, r²SCAN+rVV10 converged them, and any other method is a single point on those. RPBE has no dispersion term, so can put a state that dispersion binds, as it does a large adsorbed molecule, far too high. This sort missed our check against the temperatures at which chlorosilanes and TiCl₄ begin to etch fluoride powders, which tests only an order. Over 17 cases, the energy of an atom's whole removal from one flat face in r²SCAN+rVV10 put 28 of 38 like pairs (74%) in the measured order, where the mark was 75% and chance gives 50%. Those cases rest on seven slabs, and no other ligand or sort of surface was tested. With two or more ligands on the atom, one search alone can miss a far lower form. "], "members": [{"member": "α-AlF₃(01-12) at its fivefold site", "note": "[Al with 2 NH₂] + NH₃ → [Al with 3 NH₂] + HF. By a learned potential, the surface with 3 NH₂ on its Al atom and 3 F fewer is metastable by about 0.4 eV.", "r²SCAN+rVV10": 1.46, "HSE06-D3(BJ)": 1.29, "rev-vdW-DF2": 1.41, "RPBE": 1.67, "ωB97M-V": 1.39}, {"member": "α-AlF₃(01-12) at its sixfold site", "note": "[Al with 2 NH₂] + NH₃ → [Al with 3 NH₂] + HF. With 2 NH₂, 1 of the surface's own F has gone to a new site, and that state's energy includes this, on which the methods can differ much.", "r²SCAN+rVV10": 0.85, "HSE06-D3(BJ)": 0.75, "rev-vdW-DF2": 0.78, "RPBE": 1.04, "ωB97M-V": 0.79}, {"member": "α-AlF₃(01-12) with one added AlF₃ unit", "note": "[Al with 2 NH₂] + NH₃ → [Al with 3 NH₂] + HF. With 2 NH₂, the Al atom has moved 3.4 Å from its site. With 3 NH₂, the Al atom has moved 3.5 Å from its site.", "r²SCAN+rVV10": 0.64, "HSE06-D3(BJ)": 0.5, "rev-vdW-DF2": 0.55, "RPBE": 0.67, "ωB97M-V": 0.57}], "agreement": {"margin": 0.03, "all methods but RPBE": {"on_each_member's_sign": {"agree": 3, "disagree": 0}, "on_each_pair's_order": {"agree": 3, "disagree": 0}}, "all methods": {"on_each_member's_sign": {"agree": 3, "disagree": 0}, "on_each_pair's_order": {"agree": 3, "disagree": 0}}, "HSE06-D3(BJ) against r²SCAN+rVV10": {"on_each_member's_sign": {"agree": 3, "disagree": 0}, "on_each_pair's_order": {"agree": 3, "disagree": 0}, "mean_difference": -0.137, "mean_absolute_difference_as_percent_of_the_mean_size": 13.9, "mean_absolute_difference_in_changes_between_members_as_percent_of_their_mean_size": 8.5}, "rev-vdW-DF2 against r²SCAN+rVV10": {"on_each_member's_sign": {"agree": 3, "disagree": 0}, "on_each_pair's_order": {"agree": 3, "disagree": 0}, "mean_difference": -0.07, "mean_absolute_difference_as_percent_of_the_mean_size": 7.1, "mean_absolute_difference_in_changes_between_members_as_percent_of_their_mean_size": 4.9}, "ωB97M-V against r²SCAN+rVV10": {"on_each_member's_sign": {"agree": 3, "disagree": 0}, "on_each_pair's_order": {"agree": 3, "disagree": 0}, "mean_difference": -0.0667, "mean_absolute_difference_as_percent_of_the_mean_size": 6.8, "mean_absolute_difference_in_changes_between_members_as_percent_of_their_mean_size": 1.2}, "RPBE against r²SCAN+rVV10": {"on_each_member's_sign": {"agree": 3, "disagree": 0}, "on_each_pair's_order": {"agree": 3, "disagree": 0}, "mean_difference": 0.143, "mean_absolute_difference_as_percent_of_the_mean_size": 14.6, "mean_absolute_difference_in_changes_between_members_as_percent_of_their_mean_size": 22.0}}}, {"quantity": "the energy for the atom to leave with its ligands, in eV", "methods_and_checks": ["A model of a step in thermal atomic layer etching. Materials and reagents are varied systematically, so this pair needn't be a known or workable etch. Each value is the energy of its equation's right side less the left, so a large positive one is a very unfavourable step. What isn't in square brackets is a gas. Each gas is the one written molecule, though some would condense or form dimers, as those of Al and Ga do strongly. Plane-wave PAW DFT, with no zero-point terms. Learned potentials proposed the structures, r²SCAN+rVV10 converged them, and any other method is a single point on those. RPBE has no dispersion term, so can put a state that dispersion binds, as it does a large adsorbed molecule, far too high. This sort missed our check against the temperatures at which chlorosilanes and TiCl₄ begin to etch fluoride powders, which tests only an order. Over 17 cases, the energy of an atom's whole removal from one flat face in r²SCAN+rVV10 put 28 of 38 like pairs (74%) in the measured order, where the mark was 75% and chance gives 50%. Those cases rest on seven slabs, and no other ligand or sort of surface was tested. With two or more ligands on the atom, one search alone can miss a far lower form. "], "members": [{"member": "α-AlF₃(01-12) at its fivefold site", "note": "[Al with 3 NH₂] → [vacancy] + Al(NH₂)₃. By a learned potential, the surface with 3 NH₂ on its Al atom and 3 F fewer is metastable by about 0.4 eV. In r²SCAN+rVV10 the vacancy can heal by 0.7 eV.", "r²SCAN+rVV10": 5.81, "HSE06-D3(BJ)": 5.48, "rev-vdW-DF2": 4.98, "RPBE": 2.85, "ωB97M-V": 5.65}, {"member": "α-AlF₃(01-12) at its sixfold site", "note": "[Al with 3 NH₂] → [vacancy] + Al(NH₂)₃. In r²SCAN+rVV10 the vacancy can heal by 0.8 eV.", "r²SCAN+rVV10": 6.9, "HSE06-D3(BJ)": 6.55, "rev-vdW-DF2": 6.07, "RPBE": 4.02, "ωB97M-V": 6.7}, {"member": "α-AlF₃(01-12) with one added AlF₃ unit", "note": "[Al with 3 NH₂] → [vacancy] + Al(NH₂)₃. With 3 NH₂, the Al atom has moved 3.5 Å from its site.", "r²SCAN+rVV10": 5.21, "HSE06-D3(BJ)": 5.06, "rev-vdW-DF2": 4.69, "RPBE": 3.31, "ωB97M-V": 5.08}], "agreement": {"margin": 0.03, "all methods but RPBE": {"on_each_member's_sign": {"agree": 3, "disagree": 0}, "on_each_pair's_order": {"agree": 3, "disagree": 0}}, "all methods": {"on_each_member's_sign": {"agree": 3, "disagree": 0}, "on_each_pair's_order": {"agree": 2, "disagree": 1}}, "HSE06-D3(BJ) against r²SCAN+rVV10": {"on_each_member's_sign": {"agree": 3, "disagree": 0}, "on_each_pair's_order": {"agree": 3, "disagree": 0}, "mean_difference": -0.277, "mean_absolute_difference_as_percent_of_the_mean_size": 4.6, "mean_absolute_difference_in_changes_between_members_as_percent_of_their_mean_size": 11.8}, "rev-vdW-DF2 against r²SCAN+rVV10": {"on_each_member's_sign": {"agree": 3, "disagree": 0}, "on_each_pair's_order": {"agree": 3, "disagree": 0}, "mean_difference": -0.727, "mean_absolute_difference_as_percent_of_the_mean_size": 12.2, "mean_absolute_difference_in_changes_between_members_as_percent_of_their_mean_size": 18.3}, "ωB97M-V against r²SCAN+rVV10": {"on_each_member's_sign": {"agree": 3, "disagree": 0}, "on_each_pair's_order": {"agree": 3, "disagree": 0}, "mean_difference": -0.163, "mean_absolute_difference_as_percent_of_the_mean_size": 2.7, "mean_absolute_difference_in_changes_between_members_as_percent_of_their_mean_size": 4.1}, "RPBE against r²SCAN+rVV10": {"on_each_member's_sign": {"agree": 3, "disagree": 0}, "on_each_pair's_order": {"agree": 2, "disagree": 1}, "mean_difference": -2.58, "mean_absolute_difference_as_percent_of_the_mean_size": 43.2, "mean_absolute_difference_in_changes_between_members_as_percent_of_their_mean_size": 62.7}}}, {"quantity": "the energy of the whole removal from this site, in eV", "methods_and_checks": ["A model of a step in thermal atomic layer etching. Materials and reagents are varied systematically, so this pair needn't be a known or workable etch. Each value is the energy of its equation's right side less the left, so a large positive one is a very unfavourable step. What isn't in square brackets is a gas. Each gas is the one written molecule, though some would condense or form dimers, as those of Al and Ga do strongly. Plane-wave PAW DFT, with no zero-point terms. Learned potentials proposed the structures, r²SCAN+rVV10 converged them, and any other method is a single point on those. RPBE has no dispersion term, so can put a state that dispersion binds, as it does a large adsorbed molecule, far too high. This sort missed our check against the temperatures at which chlorosilanes and TiCl₄ begin to etch fluoride powders, which tests only an order. Over 17 cases, the energy of an atom's whole removal from one flat face in r²SCAN+rVV10 put 28 of 38 like pairs (74%) in the measured order, where the mark was 75% and chance gives 50%. Those cases rest on seven slabs, and no other ligand or sort of surface was tested. With two or more ligands on the atom, one search alone can miss a far lower form. "], "members": [{"member": "α-AlF₃(01-12) at its fivefold site", "note": "[surface] + 3 NH₃ → [vacancy] + Al(NH₂)₃ + 3 HF. In r²SCAN+rVV10 the vacancy can heal by 0.7 eV.", "r²SCAN+rVV10": 8.75, "HSE06-D3(BJ)": 8.09, "rev-vdW-DF2": 7.71, "RPBE": 6.25, "ωB97M-V": 8.4}, {"member": "α-AlF₃(01-12) at its sixfold site", "note": "[surface] + 3 NH₃ → [vacancy] + Al(NH₂)₃ + 3 HF. In r²SCAN+rVV10 the vacancy can heal by 0.8 eV.", "r²SCAN+rVV10": 8.82, "HSE06-D3(BJ)": 8.16, "rev-vdW-DF2": 7.77, "RPBE": 6.33, "ωB97M-V": 8.46}, {"member": "α-AlF₃(01-12) with one added AlF₃ unit", "note": "[surface] + 3 NH₃ → [vacancy] + Al(NH₂)₃ + 3 HF.", "r²SCAN+rVV10": 6.57, "HSE06-D3(BJ)": 6.05, "rev-vdW-DF2": 5.8, "RPBE": 4.83, "ωB97M-V": 6.25}], "agreement": {"margin": 0.03, "all methods but RPBE": {"on_each_member's_sign": {"agree": 3, "disagree": 0}, "on_each_pair's_order": {"agree": 3, "disagree": 0}}, "all methods": {"on_each_member's_sign": {"agree": 3, "disagree": 0}, "on_each_pair's_order": {"agree": 3, "disagree": 0}}, "HSE06-D3(BJ) against r²SCAN+rVV10": {"on_each_member's_sign": {"agree": 3, "disagree": 0}, "on_each_pair's_order": {"agree": 3, "disagree": 0}, "mean_difference": -0.613, "mean_absolute_difference_as_percent_of_the_mean_size": 7.6, "mean_absolute_difference_in_changes_between_members_as_percent_of_their_mean_size": 6.2}, "rev-vdW-DF2 against r²SCAN+rVV10": {"on_each_member's_sign": {"agree": 3, "disagree": 0}, "on_each_pair's_order": {"agree": 3, "disagree": 0}, "mean_difference": -0.953, "mean_absolute_difference_as_percent_of_the_mean_size": 11.8, "mean_absolute_difference_in_changes_between_members_as_percent_of_their_mean_size": 12.4}, "ωB97M-V against r²SCAN+rVV10": {"on_each_member's_sign": {"agree": 3, "disagree": 0}, "on_each_pair's_order": {"agree": 3, "disagree": 0}, "mean_difference": -0.343, "mean_absolute_difference_as_percent_of_the_mean_size": 4.3, "mean_absolute_difference_in_changes_between_members_as_percent_of_their_mean_size": 1.8}, "RPBE against r²SCAN+rVV10": {"on_each_member's_sign": {"agree": 3, "disagree": 0}, "on_each_pair's_order": {"agree": 3, "disagree": 0}, "mean_difference": -2.24, "mean_absolute_difference_as_percent_of_the_mean_size": 27.9, "mean_absolute_difference_in_changes_between_members_as_percent_of_their_mean_size": 33.8}}}]}